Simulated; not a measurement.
{"step": "NiCp(NO)* → Ni(NO)* + (Cp)*", "abbreviations": {"Cp": "cyclopentadienyl, C5H5"}, "face": "Ni₂Al₃(10-11)", "about": "Part of a network of reactions for the thermal atomic layer deposition of Ni2Al3 on itself. The slab was cut from the crystal at rev-vdW-DF2's lattice (a = 4.023, c = 4.895 Å), and is 8.5 Å thick, with its lowest 56% of atoms held and Al outermost. In rev-vdW-DF2 it had the lowest surface energy of 27 endings of 9 low-index faces that aren't polar, each in its smallest cell, at chemical potentials midway between those of the film's equilibria with its two neighbouring solids. In rev-vdW-DF2's tests of this slab with Cl, CO and an adatom, a finer k-mesh than the energies' moved an energy of adsorption by up to 0.01 eV (0.9%), a wider cell (where the site was the same) by 0.01 eV (0.9%), and more held layers by 0.04 eV (2.9%), where the percentages are of those energies' mean size.", "method": "Plane-wave PAW DFT in our DFT code. rev-vdW-DF2 made the structures and vibrations, from starts that learned potentials proposed, and r²SCAN+rVV10, optB88-vdW and RPBE are single points on those structures. optB88-vdW is close kin to rev-vdW-DF2, so their agreement shows little, and RPBE has no dispersion, so it binds large fragments too weakly. A star marks what is adsorbed. Each fragment is alone in its cell on a clean face, where a film that grows is crowded and rough. Energies are electronic, with no zero-point energy unless they say so. The slab is Al60Ni30, with its lowest 50 atoms held, in a cell of 1.21 nm² by 25 Å, with a dipole correction. Its k-mesh is 2×2 shifted for structures and 3×3 for energies, which are extrapolated from a Gaussian smearing of 0.2 eV. Each energy had a search for lower electronic states. rev-vdW-DF2's also tested for a magnet, and the other methods have spin only where it found one. Wavenumbers are with the slab held still, so by the reduced mass the stretch of a bond to one of its atoms is too low, by up to about half where that atom is much the lighter. Reactants and products are each at their lowest found, and apart, from runs that aren't among those timed here. For a metal complex that any cycle doses, a whole silane, H2, O2, O3 and N2O, that is only among the forms in which it lands from the gas. Free molecules and solids were relaxed in rev-vdW-DF2 too, in cells and meshes of their own, and each method has one cutoff for them and the slab. Atoms count as bonded within 1.22 times the sum of their covalent radii plus 0.1 Å, and hollows of different stacking aren't told apart.", "search": "The learned potential PET-MAD began 64 scans, and refined the lowest. Another learned potential climbed from 32 copies of the lowest tops. DFT tried 2 of the lowest paths, and a lower one may exist. Moves between sites and conformers are taken to be faster than the step. One calculator jumped between all these structures, which is the likely cause of any warning on its trajectory's energy.", "known_errors": ["Against 15 barriers of small molecules on Ru, Rh, Ir and NiAl, derived from measurements (three are those of functionals that match molecular beams, one of them RPBE), the mean absolute error was 0.41 eV (46% of the mean size) in rev-vdW-DF2, 0.50 (55%) in r²SCAN+rVV10, 0.35 (39%) in optB88-vdW and 0.16 (18%) in RPBE. On average rev-vdW-DF2 put the 7 from the gas 0.56 eV (77%) too low, the 5 splittings on the surface 0.29 eV (31%) too low and the 3 recombinations 0.28 eV (22%) too high. In rev-vdW-DF2, 29 differences between them of over 0.2 eV (0.87 on average) were 58% off, and 86% had the right sign. So rev-vdW-DF2 missed our pass mark (0.2 eV and 25%, with differences under 50% off and 85% right in sign). RPBE met it. Trends between faces are barely tested. No measured case had a halogen, a precursor or a large ligand, or was on Mo or a silicide.", "In all 26 whole reactions that were checked against tabulated enthalpies (of metal halides, carbonyls and RuO₄), all four methods put the way from the gaseous precursor to the film too far uphill, by a mean 1.6 to 1.9 eV a molecule (47% to 57% of the mean size). Their spread doesn't show this error, and how it's shared among the steps is unknown.", "A random 162 steps were searched again on PET-MAD alone, about three times as hard and from another seed. In rev-vdW-DF2 its top was over 0.1 eV lower (about 14% of a typical barrier) in 24, and that much higher in 11. Only 10 of the lower ones were converged saddles that lead to the products, and those were at most 0.5 eV lower.", "As a test of the program alone, VASP made r²SCAN+rVV10 single points on the same structures for 1099 steps of smaller fragments without spin. Its barriers differed from our DFT code's by a mean 0.004 eV (0.6% of their mean size), and by at most 0.03."], "outcome": "On the lowest proposed path DFT found no saddle, and its products relaxed straight back to the reactants. The path may rise further, so the barrier is a lower bound for it. The top is no stationary point: DFT relaxed it with its reacting coordinates held where PET-MAD's path was highest, and with springs on any other bond within the adsorbate that was about to part.", "top_above_the_reactants_eV": {"rev-vdW-DF2": 0.32, "r²SCAN+rVV10": 0.47, "optB88-vdW": 0.33, "RPBE": 0.36, "range": "0.15 eV, 41% of their mean size (0.15 eV without RPBE)"}, "top_above_the_free_molecule_eV": {"rev-vdW-DF2": -2.92, "r²SCAN+rVV10": -3.15, "optB88-vdW": -3.14, "RPBE": -1.55, "range": "1.60 eV, 59% of their mean size (0.23 eV without RPBE)", "signs": "agree"}, "reaction_energy_eV": {"rev-vdW-DF2": -0.59, "r²SCAN+rVV10": -0.41, "optB88-vdW": -0.65, "RPBE": -0.36, "range": "0.29 eV, 58% of their mean size (0.24 eV without RPBE)", "signs": "agree"}, "rates": {"about": "By transition-state theory, at kT/h over the highest in free energy of the top and the two sides, with no tunnelling, diffusion or count of equivalent paths. Where two fragments meet, a constant is per site, and is to be multiplied by both coverages. The adsorbate's atoms vibrate harmonically on a rigid slab, with imaginary modes and those under 50 cm⁻¹ raised to that, which understates the entropy of what is loosely bound.", "°C": [200, 300, 400], "forward": {"rev-vdW-DF2_zero_point_change_to_the_top_eV": -0.07, "rev-vdW-DF2_prefactor_over_the_top_at_300_°C_per_s": "7.6e+12", "log10_rate_constant_per_s": {"rev-vdW-DF2": [10.2, 10.7, 11.1], "r²SCAN+rVV10": [8.6, 9.4, 10.0], "optB88-vdW": [10.1, 10.6, 11.0], "RPBE": [9.8, 10.4, 10.8], "range": [1.6, 1.3, 1.1], "range_without_RPBE": [1.6, 1.3, 1.1]}}, "backward": {"rev-vdW-DF2_zero_point_change_to_the_top_eV": 0.02, "rev-vdW-DF2_prefactor_over_the_top_at_300_°C_per_s": "9.5e+13", "log10_rate_constant_per_s": {"rev-vdW-DF2": [4.0, 5.8, 7.1], "r²SCAN+rVV10": [4.4, 6.2, 7.4], "optB88-vdW": [3.3, 5.2, 6.6], "RPBE": [6.1, 7.5, 8.5], "range": [2.8, 2.3, 1.9], "range_without_RPBE": [1.1, 1.0, 0.8]}}, "from_the_gas": {"about": "Of an ideal gas that is trapped at every collision, and then either leaves or takes this step, on 15 sites a nm².", "collisions_per_site_and_s_at_10_Pa": [6500.0, 5900.0, 5500.0], "log10_chance_per_collision": {"rev-vdW-DF2": [0.0, 0.0, 0.0], "r²SCAN+rVV10": [0.0, 0.0, 0.0], "optB88-vdW": [0.0, 0.0, 0.0], "RPBE": [0.0, 0.0, 0.0], "range": [0.0, 0.0, 0.0], "range_without_RPBE": [0.0, 0.0, 0.0]}}}, "in_rev-vdW-DF2": {"apart": {"NiCp(NO)*": "Ni to 2 Al; N to 2 Al; O to 1 Al", "Ni(NO)*": "Ni to 4 Al and 1 Ni; N to 3 Al; O to 1 Al", "(Cp)*": "C to 1 Al (×3)"}, "along_the_path": {"before": {"eV_against_the_top_on_the_structures_mesh": -0.39, "parting_Ni1–C10_Å": 2.38, "bonded": "Ni to 4 Al; C to 1 Al; N to 2 Al; O to 2 Al"}, "top": {"eV_against_the_top_on_the_structures_mesh": 0.0, "parting_Ni1–C10_Å": 2.91, "bonded": "Ni to 4 Al; C to 1 Al (×2); N to 1 Al; O to 2 Al"}}, "at_the_top": {"bonds_to_the_slab_Å": {"Ni1–Al(s)": [2.23, 2.34, 2.39, 2.4], "C4–Al(s)": [2.24], "C6–Al(s)": [2.32], "N12–Al(s)": [2.15], "O13–Al(s)": [1.89, 2.21]}, "own_bonds_Å": {"C2–C4": 1.43, "C4–C6": 1.47, "C6–C8": 1.42, "C2–C10": 1.41, "C8–C10": 1.41, "Ni1–N12": 1.77, "N12–O13": 1.4}, "bader_charge_e": -3.77, "bader_charges_e": {"Ni1": -1.49, "C2": -0.08, "C4": -0.4, "C6": -0.37, "C8": -0.06, "C10": -0.05, "N12": -0.56, "O13": -0.99}, "work_function_eV": {"clean": 3.87, "with_it": 4.13}, "largest_move_of_a_slab_atom_Å": 0.47, "wavenumbers_cm-1": "186i 63 73 83 133 141 156 193 213 225 251 287 318 516 575 580 694 718 758 803 816 840 847 892 959 994 1047 1049 1093 1225 1302 1348 1399 1425 3060 3072 3086 3108 3129", "structure_Å": "Ni1 0.00 0.00 1.34; C2 2.73 2.09 2.78; H3 2.17 3.02 2.92; C4 4.08 2.02 2.34; H5 4.82 2.80 2.54; C6 4.44 0.59 2.34; H7 5.47 0.24 2.46; C8 3.30 -0.12 2.79; H9 3.23 -1.20 2.92; C10 2.24 0.79 3.01; H11 1.25 0.54 3.37; N12 -0.17 -1.62 2.03; O13 -0.53 -2.93 1.68; Al(s) -1.65 1.22 0.11; Al(s) 1.68 -0.80 -0.08; Al(s) 0.94 1.81 0.09; Al(s) -1.06 -1.51 0.08; Al(s) 3.79 2.63 0.20; Al(s) 4.38 -0.16 0.15; Al(s) -0.30 -4.10 0.22"}}, "doubts": ["Some of these results are doubtful; see the notes after them."], "notes_on_the_results": {"doubts": ["Ni(NO)* has a ligand that touches its Ni only by another atom than the usual N, which is 3.09 Å away.", "On PET-MAD the molecule broke as it landed in 25 of 112 tries, so it probably also has a faster way to split than this one."]}, "run_times": ["a search for a fragment's poses with the learned potential PET-MAD (103 atoms): 2,769 s on 16 vCPUs (Intel Xeon).", "a search for a step's saddles with the learned potential PET-MAD (103 atoms): 3,348 s on 16 vCPUs (Intel Xeon).", "rev-vdW-DF2 search for a saddle and its ends in our DFT code, with the learned potential PET-MAD choosing the steps (103 atoms): 5,922 s on 16 vCPUs (Intel Xeon).", "rev-vdW-DF2 relaxation of a slab in our DFT code (90 atoms): 31 s on 16 vCPUs (AMD EPYC).", "rev-vdW-DF2 single point on a slab in our DFT code, with a search for lower electronic states, 3 runs (90 to 103 atoms): 43 to 650 s each on 16 vCPUs (AMD EPYC, Intel Xeon).", "r²SCAN+rVV10 single point on a slab in our DFT code, with a search for lower electronic states, 2 runs (90 to 103 atoms): 135 to 170 s each on 16 vCPUs (AMD EPYC, Intel Xeon).", "optB88-vdW single point on a slab in our DFT code, with a search for lower electronic states, 2 runs (90 to 103 atoms): 32 to 84 s each on 16 vCPUs (AMD EPYC, Intel Xeon).", "RPBE single point on a slab in our DFT code, with a search for lower electronic states, 2 runs (90 to 103 atoms): 42 to 77 s each on 16 vCPUs (AMD EPYC, Intel Xeon).", "searches for saddles and their ends with a learned potential, and not DFT (103 atoms): 11 s on one shared H100.", "rev-vdW-DF2 force constants of an adsorbate by finite differences in our DFT code, 3 runs (103 atoms): 312 to 1,006 s each on 16 vCPUs (AMD EPYC, Intel Xeon)."]}